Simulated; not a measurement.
{"material": "amorphous Nb₀.₅Sc₀.₅O₁.₂₂N₀.₅₂ on GaN", "family": "amorphous insulators on GaN and silicon carbide", "design": {"channel": "GaN", "host": "Sc", "guest": "Nb", "share": 0.5, "nitrogen": 0.3}, "what": "one periodic stack of amorphous Nb₀.₅Sc₀.₅O₁.₂₂N₀.₅₂ and GaN(0001), with two interfaces", "formula": "Ga120Nb21Sc21H18N144O57", "method": "Quenched from the melt with the learned potential PET-MAD, and partly relaxed in r²SCAN with the channel's inner planes held. The barriers use this stack's line-up, HSE06 edges for the channel, and dielectric-dependent PBE0 edges for the vibrating glass. The channel is two mirrored halves, whose backs are capped with hydrogen and face each other across a gap.", "check_against_measurements": {"summary": "Barriers for holes were compared with 18 photoemission values from three groups, mostly of simple oxides on GaN. A change of insulator within one group's values was 0.63 eV off, against 1.03 eV for predicting no change, but among the metal oxides alone it was hardly better than predicting no change. Barriers for electrons failed the same check (1.6 eV off, no better than no change), and oxynitrides, the interface's own dipole and the other properties are unchecked.", "properties": {"barrier for holes": {"bar": "missed, with an error in a change of 0.63 eV, where 0.5 was allowed and predicting no change gives 1.03", "least_change_taken_as_resolved": "0.65 eV"}}, "failed": {"barrier for electrons": "an error in a change of 1.63 eV, against a bar of 0.50 and 1.60 for predicting no change"}}, "caveats": ["The hybrid's gaps of these glasses can miss those of real films by about 2 eV either way. Silica's is 9.9 eV against a measured 8.9 (Afanas'ev and Stesmans, 2000), and MgO's barriers on GaN are 2.3 eV for holes and 0.1 for electrons, against a measured 1.2 and 2.8 (Supardan and colleagues, 2019)."], "caution": "Some of these results are doubtful; see the notes after them.", "quench_ps": 13.8, "barriers_ev": {"electrons": 0.597, "holes": -0.089}, "r2scan_gap_at_one_k_point_ev": 1.35, "largest_force_left_ev_angstrom": 0.098, "structure_from_learned_potential": {"lattice_angstrom": [[9.567, 5.524, 0.0], [-9.567, 5.524, 0.0], [0.0, 0.0, 46.886]], "sites_fractional": [["Ga", 0.9995, 0.5006, 0.5981], ["Ga", 0.1675, 0.8336, 0.5987], ["Ga", 0.0028, 0.0009, 0.5971], ["Ga", 0.1626, 0.3288, 0.5971], ["Ga", 0.3333, 0.6635, 0.598], ["Ga", 0.3344, 0.1653, 0.5985], ["Ga", 0.5029, 0.4986, 0.5986], ["Ga", 0.6676, 0.8326, 0.5971], ["Ga", 0.5025, 0.9962, 0.5976], ["Ga", 0.6704, 0.3291, 0.5964], ["Ga", 0.8317, 0.6628, 0.5988], ["Ga", 0.8313, 0.1628, 0.6005], ["N", 0.1673, 0.6664, 0.5849], ["N", 0.3347, 0.998, 0.5849], ["N", 0.1696, 0.1666, 0.5842], ["N", 0.3328, 0.4956, 0.5851], ["N", 0.4994, 0.8289, 0.5842], ["N", 0.5018, 0.3316, 0.585], ["N", 0.6671, 0.6647, 0.5845], ["N", 0.8357, 0.0013, 0.5841], ["N", 0.668, 0.1603, 0.5837], ["N", 0.8334, 0.4999, 0.5841], ["N", 0.0, 0.8305, 0.5847], ["N", 0.9964, 0.3316, 0.5855], ["Ga", 0.1667, 0.6669, 0.5432], ["Ga", 0.3335, 0.9996, 0.5432], ["Ga", 0.1673, 0.1666, 0.5427], ["Ga", 0.3335, 0.4996, 0.5432], ["Ga", 0.4999, 0.8329, 0.5427], ["Ga", 0.5, 0.3331, 0.5432], ["Ga", 0.6669, 0.6664, 0.543], ["Ga", 0.8337, 0.001, 0.5429], ["Ga", 0.6673, 0.1654, 0.5427], ["Ga", 0.8335, 0.5005, 0.5427], ["Ga", 1.0, 0.8326, 0.5431], ["Ga", 0.9987, 0.3327, 0.5434], ["N", 0.0, 0.5, 0.5294], ["N", 0.1667, 0.8333, 0.5294], ["N", 0.0, 0.0, 0.5294], ["N", 0.1667, 0.3333, 0.5294], ["N", 0.3333, 0.6667, 0.5294], ["N", 0.3333, 0.1667, 0.5294], ["N", 0.5, 0.5, 0.5294], ["N", 0.6667, 0.8333, 0.5294], ["N", 0.5, 0.0, 0.5294], ["N", 0.6667, 0.3333, 0.5294], ["N", 0.8333, 0.6667, 0.5294], ["N", 0.8333, 0.1667, 0.5294], ["Ga", 0.0, 0.5, 0.4876], ["Ga", 0.1667, 0.8333, 0.4876], ["Ga", 0.0, 0.0, 0.4876], ["Ga", 0.1667, 0.3333, 0.4876], ["Ga", 0.3333, 0.6667, 0.4876], ["Ga", 0.3333, 0.1667, 0.4876], ["Ga", 0.5, 0.5, 0.4876], ["Ga", 0.6667, 0.8333, 0.4876], ["Ga", 0.5, 0.0, 0.4876], ["Ga", 0.6667, 0.3333, 0.4876], ["Ga", 0.8333, 0.6667, 0.4876], ["Ga", 0.8333, 0.1667, 0.4876], ["N", 0.1667, 0.6667, 0.474], ["N", 0.3333, 1.0, 0.474], ["N", 0.1667, 0.1667, 0.474], ["N", 0.3333, 0.5, 0.474], ["N", 0.5, 0.8333, 0.474], ["N", 0.5, 0.3333, 0.474], ["N", 0.6667, 0.6667, 0.474], ["N", 0.8333, 1.0, 0.474], ["N", 0.6667, 0.1667, 0.474], ["N", 0.8333, 0.5, 0.474], ["N", 0.0, 0.8333, 0.474], ["N", 1.0, 0.3333, 0.474], ["Ga", 0.1667, 0.6667, 0.4322], ["Ga", 0.3333, 1.0, 0.4322], ["Ga", 0.1667, 0.1667, 0.4322], ["Ga", 0.3333, 0.5, 0.4322], ["Ga", 0.5, 0.8333, 0.4322], ["Ga", 0.5, 0.3333, 0.4322], ["Ga", 0.6667, 0.6667, 0.4322], ["Ga", 0.8333, 1.0, 0.4322], ["Ga", 0.6667, 0.1667, 0.4322], ["Ga", 0.8333, 0.5, 0.4322], ["Ga", 0.0, 0.8333, 0.4322], ["Ga", 1.0, 0.3333, 0.4322], ["N", 0.0, 0.5, 0.4186], ["N", 0.1667, 0.8333, 0.4186], ["N", 0.0, 0.0, 0.4186], ["N", 0.1667, 0.3333, 0.4186], ["N", 0.3333, 0.6667, 0.4186], ["N", 0.3333, 0.1667, 0.4186], ["N", 0.5, 0.5, 0.4186], ["N", 0.6667, 0.8333, 0.4186], ["N", 0.5, 0.0, 0.4186], ["N", 0.6667, 0.3333, 0.4186], ["N", 0.8333, 0.6667, 0.4186], ["N", 0.8333, 0.1667, 0.4186], ["Ga", 0.0, 0.5, 0.3768], ["Ga", 0.1667, 0.8333, 0.3768], ["Ga", 0.0, 0.0, 0.3768], ["Ga", 0.1667, 0.3333, 0.3768], ["Ga", 0.3333, 0.6667, 0.3768], ["Ga", 0.3333, 0.1667, 0.3768], ["Ga", 0.5, 0.5, 0.3768], ["Ga", 0.6667, 0.8333, 0.3768], ["Ga", 0.5, 0.0, 0.3768], ["Ga", 0.6667, 0.3333, 0.3768], ["Ga", 0.8333, 0.6667, 0.3768], ["Ga", 0.8333, 0.1667, 0.3768], ["N", 0.1667, 0.6667, 0.3632], ["N", 0.3333, 1.0, 0.3632], ["N", 0.1667, 0.1667, 0.3632], ["N", 0.3333, 0.5, 0.3632], ["N", 0.5, 0.8333, 0.3632], ["N", 0.5, 0.3333, 0.3632], ["N", 0.6667, 0.6667, 0.3632], ["N", 0.8333, 1.0, 0.3632], ["N", 0.6667, 0.1667, 0.3632], ["N", 0.8333, 0.5, 0.3632], ["N", 0.0, 0.8333, 0.3632], ["N", 1.0, 0.3333, 0.3632], ["H", 0.3333, 1.0, 0.3414], ["H", 0.1667, 0.1667, 0.3414], ["H", 0.3333, 0.5, 0.3414], ["H", 0.5, 0.8333, 0.3414], ["H", 0.6667, 0.6667, 0.3414], ["H", 0.6667, 0.1667, 0.3414], ["H", 0.8333, 0.5, 0.3414], ["H", 0.0, 0.8333, 0.3414], ["H", 1.0, 0.3333, 0.3414], ["Ga", 0.9977, 0.5048, 0.0004], ["Ga", 0.1696, 0.8409, 0.9987], ["Ga", 0.0005, 0.0057, 0.9983], ["Ga", 0.1665, 0.3383, 0.9996], ["Ga", 0.3332, 0.6735, 0.0037], ["Ga", 0.3291, 0.1696, 0.0016], ["Ga", 0.5021, 0.5047, 0.0072], ["Ga", 0.6672, 0.8394, 0.997], ["Ga", 0.5018, 0.0033, 0.0001], ["Ga", 0.6676, 0.3391, 0.0005], ["Ga", 0.8419, 0.6774, 0.9954], ["Ga", 0.8316, 0.175, 0.9988], ["N", 0.1638, 0.6702, 0.0139], ["N", 0.3356, 0.0047, 0.0138], ["N", 0.1636, 0.1719, 0.0138], ["N", 0.3341, 0.5038, 0.0143], ["N", 0.5047, 0.8392, 0.0143], ["N", 0.4995, 0.3365, 0.0144], ["N", 0.6715, 0.6732, 0.0115], ["N", 0.8324, 0.0058, 0.0119], ["N", 0.666, 0.1722, 0.0142], ["N", 0.8319, 0.5087, 0.013], ["N", 0.0017, 0.8402, 0.0129], ["N", 0.0002, 0.3387, 0.013], ["Ga", 0.1652, 0.6673, 0.0556], ["Ga", 0.3335, 0.9996, 0.0553], ["Ga", 0.1653, 0.1666, 0.0554], ["Ga", 0.3318, 0.4997, 0.0566], ["Ga", 0.5022, 0.8353, 0.0556], ["Ga", 0.5002, 0.332, 0.0565], ["Ga", 0.6706, 0.6703, 0.0551], ["Ga", 0.8336, 0.0011, 0.0542], ["Ga", 0.6668, 0.167, 0.0554], ["Ga", 0.8332, 0.502, 0.0549], ["Ga", 0.0003, 0.8342, 0.0545], ["Ga", 0.9994, 0.3337, 0.055], ["N", 0.0, 0.5, 0.069], ["N", 0.1667, 0.8333, 0.069], ["N", 0.0, 0.0, 0.069], ["N", 0.1667, 0.3333, 0.069], ["N", 0.3333, 0.6667, 0.069], ["N", 0.3333, 0.1667, 0.069], ["N", 0.5, 0.5, 0.069], ["N", 0.6667, 0.8333, 0.069], ["N", 0.5, 0.0, 0.069], ["N", 0.6667, 0.3333, 0.069], ["N", 0.8333, 0.6667, 0.069], ["N", 0.8333, 0.1667, 0.069], ["Ga", 0.0, 0.5, 0.1108], ["Ga", 0.1667, 0.8333, 0.1108], ["Ga", 0.0, 0.0, 0.1108], ["Ga", 0.1667, 0.3333, 0.1108], ["Ga", 0.3333, 0.6667, 0.1108], ["Ga", 0.3333, 0.1667, 0.1108], ["Ga", 0.5, 0.5, 0.1108], ["Ga", 0.6667, 0.8333, 0.1108], ["Ga", 0.5, 0.0, 0.1108], ["Ga", 0.6667, 0.3333, 0.1108], ["Ga", 0.8333, 0.6667, 0.1108], ["Ga", 0.8333, 0.1667, 0.1108], ["N", 0.1667, 0.6667, 0.1244], ["N", 0.3333, 1.0, 0.1244], ["N", 0.1667, 0.1667, 0.1244], ["N", 0.3333, 0.5, 0.1244], ["N", 0.5, 0.8333, 0.1244], ["N", 0.5, 0.3333, 0.1244], ["N", 0.6667, 0.6667, 0.1244], ["N", 0.8333, 1.0, 0.1244], ["N", 0.6667, 0.1667, 0.1244], ["N", 0.8333, 0.5, 0.1244], ["N", 0.0, 0.8333, 0.1244], ["N", 1.0, 0.3333, 0.1244], ["Ga", 0.1667, 0.6667, 0.1662], ["Ga", 0.3333, 1.0, 0.1662], ["Ga", 0.1667, 0.1667, 0.1662], ["Ga", 0.3333, 0.5, 0.1662], ["Ga", 0.5, 0.8333, 0.1662], ["Ga", 0.5, 0.3333, 0.1662], ["Ga", 0.6667, 0.6667, 0.1662], ["Ga", 0.8333, 1.0, 0.1662], ["Ga", 0.6667, 0.1667, 0.1662], ["Ga", 0.8333, 0.5, 0.1662], ["Ga", 0.0, 0.8333, 0.1662], ["Ga", 1.0, 0.3333, 0.1662], ["N", 0.0, 0.5, 0.1798], ["N", 0.1667, 0.8333, 0.1798], ["N", 0.0, 0.0, 0.1798], ["N", 0.1667, 0.3333, 0.1798], ["N", 0.3333, 0.6667, 0.1798], ["N", 0.3333, 0.1667, 0.1798], ["N", 0.5, 0.5, 0.1798], ["N", 0.6667, 0.8333, 0.1798], ["N", 0.5, 0.0, 0.1798], ["N", 0.6667, 0.3333, 0.1798], ["N", 0.8333, 0.6667, 0.1798], ["N", 0.8333, 0.1667, 0.1798], ["Ga", 0.0, 0.5, 0.2216], ["Ga", 0.1667, 0.8333, 0.2216], ["Ga", 0.0, 0.0, 0.2216], ["Ga", 0.1667, 0.3333, 0.2216], ["Ga", 0.3333, 0.6667, 0.2216], ["Ga", 0.3333, 0.1667, 0.2216], ["Ga", 0.5, 0.5, 0.2216], ["Ga", 0.6667, 0.8333, 0.2216], ["Ga", 0.5, 0.0, 0.2216], ["Ga", 0.6667, 0.3333, 0.2216], ["Ga", 0.8333, 0.6667, 0.2216], ["Ga", 0.8333, 0.1667, 0.2216], ["N", 0.1667, 0.6667, 0.2352], ["N", 0.3333, 1.0, 0.2352], ["N", 0.1667, 0.1667, 0.2352], ["N", 0.3333, 0.5, 0.2352], ["N", 0.5, 0.8333, 0.2352], ["N", 0.5, 0.3333, 0.2352], ["N", 0.6667, 0.6667, 0.2352], ["N", 0.8333, 1.0, 0.2352], ["N", 0.6667, 0.1667, 0.2352], ["N", 0.8333, 0.5, 0.2352], ["N", 0.0, 0.8333, 0.2352], ["N", 1.0, 0.3333, 0.2352], ["H", 0.3333, 1.0, 0.257], ["H", 0.1667, 0.1667, 0.257], ["H", 0.3333, 0.5, 0.257], ["H", 0.5, 0.8333, 0.257], ["H", 0.6667, 0.6667, 0.257], ["H", 0.6667, 0.1667, 0.257], ["H", 0.8333, 0.5, 0.257], ["H", 0.0, 0.8333, 0.257], ["H", 1.0, 0.3333, 0.257], ["O", 0.5894, 0.9771, 0.8496], ["Sc", 0.523, 0.2472, 0.8805], ["N", 0.8162, 0.0305, 0.9034], ["Sc", 0.7575, 0.5747, 0.878], ["N", 0.662, 0.8363, 0.9554], ["N", 0.5841, 0.2184, 0.7463], ["N", 0.317, 0.1443, 0.7311], ["O", 0.3279, 0.6526, 0.6374], ["O", 0.8699, 0.7152, 0.9562], ["O", 0.5083, 0.8249, 0.683], ["Nb", 0.8535, 0.8503, 0.6532], ["O", 0.1541, 0.7853, 0.8965], ["N", 0.9526, 0.3391, 0.9125], ["N", 0.1253, 0.2349, 0.9071], ["O", 0.8109, 0.943, 0.845], ["O", 0.593, 0.6747, 0.7821], ["Sc", 0.3214, 0.4798, 0.656], ["O", 0.6819, 0.3018, 0.6342], ["O", 0.1498, 0.3235, 0.6375], ["O", 0.5956, 0.9798, 0.7351], ["Sc", 0.4765, 0.6523, 0.7068], ["Nb", 0.4252, 0.4997, 0.7892], ["Sc", 0.2333, 0.9734, 0.8801], ["O", 0.8141, 0.2024, 0.9601], ["Nb", 0.1851, 0.4295, 0.9231], ["O", 0.3795, 0.1215, 0.7922], ["Sc", 0.175, 0.1105, 0.9319], ["Nb", 0.4916, 0.057, 0.7226], ["Sc", 0.4764, 0.1564, 0.943], ["Nb", 0.8202, 0.3746, 0.9351], ["O", 0.6145, 0.3393, 0.6825], ["N", 0.087, 0.2023, 0.7432], ["Nb", 0.9283, 0.8903, 0.865], ["O", 0.3341, 0.9023, 0.7424], ["Nb", 0.9872, 0.0579, 0.7674], ["O", 0.1664, 0.7899, 0.7869], ["Nb", 0.4078, 0.5183, 0.8767], ["N", 0.8451, 0.9914, 0.6854], ["O", 0.7177, 0.3891, 0.8572], ["N", 0.9901, 0.3257, 0.6889], ["O", 0.0105, 0.5372, 0.8554], ["O", 0.5648, 0.419, 0.7882], ["Sc", 0.3404, 0.8177, 0.6612], ["Sc", 0.1861, 0.6395, 0.8779], ["O", 0.889, 0.2323, 0.8483], ["O", 0.8384, 0.524, 0.9117], ["O", 0.4384, 0.7141, 0.7432], ["O", 0.9602, 0.5055, 0.9611], ["Nb", 0.477, 0.7328, 0.9379], ["N", 0.487, 0.6894, 0.857], ["O", 0.5168, 0.8691, 0.9096], ["O", 0.4277, 0.4524, 0.6932], ["N", 0.9106, 0.5254, 0.6911], ["N", 0.6925, 0.8577, 0.6373], ["Nb", 0.5726, 0.2564, 0.7839], ["Nb", 0.61, 0.8432, 0.7631], ["O", 0.5151, 0.0132, 0.9605], ["Nb", 0.9886, 0.6593, 0.6621], ["O", 0.175, 0.8456, 0.9601], ["O", 0.5063, 0.9852, 0.6376], ["N", 0.3552, 0.1245, 0.9073], ["Nb", 0.9577, 0.2059, 0.8892], ["Sc", 0.1871, 0.0179, 0.6658], ["Sc", 0.6505, 0.8747, 0.8766], ["O", 0.2537, 0.7777, 0.8434], ["O", 0.1647, 0.7068, 0.6854], ["Nb", 0.8561, 0.3847, 0.8354], ["O", 0.0034, 0.0173, 0.9588], ["Sc", 0.0569, 0.6941, 0.8231], ["N", 0.4108, 0.5547, 0.9186], ["Nb", 0.7303, 0.0695, 0.8196], ["Nb", 0.0004, 0.1933, 0.6657], ["O", 0.3571, 0.4248, 0.7545], ["Nb", 0.8605, 0.8614, 0.7151], ["Sc", 0.0568, 0.7018, 0.9347], ["O", 0.6495, 0.2124, 0.9136], ["O", 0.4973, 0.4984, 0.6383], ["Sc", 0.8032, 0.3279, 0.6692], ["N", 0.013, 0.0039, 0.6376], ["N", 0.5799, 0.925, 0.7954], ["O", 0.9957, 0.8442, 0.6837], ["O", 0.9189, 0.5077, 0.8051], ["N", 0.331, 0.3469, 0.8202], ["N", 0.9139, 0.7335, 0.8484], ["N", 0.7974, 0.9211, 0.7478], ["Nb", 0.0869, 0.5221, 0.7047], ["O", 0.5394, 0.4401, 0.8794], ["O", 0.3376, 0.6202, 0.797], ["Sc", 0.2633, 0.7076, 0.7646], ["O", 0.3447, 0.6921, 0.965], ["O", 0.3285, 0.1816, 0.9627], ["O", 0.0346, 0.936, 0.9037], ["O", 0.1246, 0.0513, 0.793], ["O", 0.389, 0.1318, 0.8494], ["O", 0.1702, 0.8332, 0.6392], ["Sc", 0.8567, 0.8631, 0.9338], ["Sc", 0.2129, 0.968, 0.7627], ["N", 0.2174, 0.4595, 0.8769], ["N", 0.7053, 0.2241, 0.8089], ["O", 0.1815, 0.37, 0.9609], ["O", 0.1104, 0.5533, 0.7429], ["O", 0.6546, 0.3367, 0.9609], ["N", 0.703, 0.7024, 0.7004], ["O", 0.3645, 0.0085, 0.6846], ["O", 0.3377, 0.1502, 0.6379], ["O", 0.167, 0.5924, 0.9213], ["O", 0.1197, 0.0367, 0.8511], ["Nb", 0.2718, 0.1594, 0.8227], ["O", 0.2677, 0.5486, 0.6929], ["Sc", 0.5088, 0.1671, 0.6578], ["Sc", 0.6848, 0.0456, 0.9345], ["Sc", 0.618, 0.5081, 0.6735], ["O", 0.9842, 0.518, 0.6374], ["O", 0.7622, 0.7603, 0.8913], ["O", 0.0213, 0.9125, 0.7439], ["Sc", 0.4285, 0.7913, 0.828], ["Nb", 0.2641, 0.2674, 0.7224], ["N", 0.8362, 0.158, 0.6423], ["Nb", 0.6785, 0.9812, 0.6656], ["N", 0.83, 0.6661, 0.6408], ["O", 0.1636, 0.1781, 0.6848], ["O", 0.8848, 0.1019, 0.7945], ["O", 0.6438, 0.1241, 0.6856]]}, "structure_after_r2scan": {"lattice_angstrom": [[9.567, 5.524, 0.0], [-9.567, 5.524, 0.0], [0.0, 0.0, 46.886]], "sites_fractional": [["Ga", 0.9992, 0.4985, 0.5982], ["Ga", 0.1671, 0.831, 0.5991], ["Ga", 0.0031, 0.9987, 0.5971], ["Ga", 0.1623, 0.3265, 0.5972], ["Ga", 0.3327, 0.6605, 0.5984], ["Ga", 0.3344, 0.1627, 0.599], ["Ga", 0.5023, 0.4961, 0.5991], ["Ga", 0.6683, 0.8305, 0.5976], ["Ga", 0.5019, 0.9932, 0.598], ["Ga", 0.6699, 0.3266, 0.597], ["Ga", 0.8312, 0.6598, 0.5992], ["Ga", 0.8311, 0.1605, 0.601], ["N", 0.1673, 0.6644, 0.585], ["N", 0.3346, 0.9958, 0.5851], ["N", 0.17, 0.1647, 0.5843], ["N", 0.3325, 0.4933, 0.5852], ["N", 0.4996, 0.8263, 0.5845], ["N", 0.5016, 0.3294, 0.5853], ["N", 0.6667, 0.6624, 0.5848], ["N", 0.8357, 0.9994, 0.5843], ["N", 0.6676, 0.1581, 0.5841], ["N", 0.833, 0.4972, 0.5843], ["N", 0.9996, 0.8278, 0.5848], ["N", 0.9963, 0.3295, 0.5856], ["Ga", 0.1668, 0.6668, 0.5433], ["Ga", 0.3335, 0.9994, 0.5434], ["Ga", 0.1675, 0.1664, 0.5428], ["Ga", 0.3336, 0.4994, 0.5433], ["Ga", 0.5, 0.8326, 0.543], ["Ga", 0.5, 0.3329, 0.5435], ["Ga", 0.6669, 0.6661, 0.5432], ["Ga", 0.8336, 0.0008, 0.5431], ["Ga", 0.6672, 0.1651, 0.543], ["Ga", 0.8333, 0.5003, 0.5429], ["Ga", 0.9999, 0.8322, 0.5433], ["Ga", 0.9985, 0.3323, 0.5435], ["N", 0.0, 0.5, 0.5294], ["N", 0.1667, 0.8333, 0.5294], ["N", 0.0, 0.0, 0.5294], ["N", 0.1667, 0.3333, 0.5294], ["N", 0.3333, 0.6667, 0.5294], ["N", 0.3333, 0.1667, 0.5294], ["N", 0.5, 0.5, 0.5294], ["N", 0.6667, 0.8333, 0.5294], ["N", 0.5, 0.0, 0.5294], ["N", 0.6667, 0.3333, 0.5294], ["N", 0.8333, 0.6667, 0.5294], ["N", 0.8333, 0.1667, 0.5294], ["Ga", 0.0, 0.5, 0.4876], ["Ga", 0.1667, 0.8333, 0.4876], ["Ga", 0.0, 0.0, 0.4876], ["Ga", 0.1667, 0.3333, 0.4876], ["Ga", 0.3333, 0.6667, 0.4876], ["Ga", 0.3333, 0.1667, 0.4876], ["Ga", 0.5, 0.5, 0.4876], ["Ga", 0.6667, 0.8333, 0.4876], ["Ga", 0.5, 0.0, 0.4876], ["Ga", 0.6667, 0.3333, 0.4876], ["Ga", 0.8333, 0.6667, 0.4876], ["Ga", 0.8333, 0.1667, 0.4876], ["N", 0.1667, 0.6667, 0.474], ["N", 0.3333, 1.0, 0.474], ["N", 0.1667, 0.1667, 0.474], ["N", 0.3333, 0.5, 0.474], ["N", 0.5, 0.8333, 0.474], ["N", 0.5, 0.3333, 0.474], ["N", 0.6667, 0.6667, 0.474], ["N", 0.8333, 1.0, 0.474], ["N", 0.6667, 0.1667, 0.474], ["N", 0.8333, 0.5, 0.474], ["N", 0.0, 0.8333, 0.474], ["N", 1.0, 0.3333, 0.474], ["Ga", 0.1667, 0.6667, 0.4322], ["Ga", 0.3333, 1.0, 0.4322], ["Ga", 0.1667, 0.1667, 0.4322], ["Ga", 0.3333, 0.5, 0.4322], ["Ga", 0.5, 0.8333, 0.4322], ["Ga", 0.5, 0.3333, 0.4322], ["Ga", 0.6667, 0.6667, 0.4322], ["Ga", 0.8333, 1.0, 0.4322], ["Ga", 0.6667, 0.1667, 0.4322], ["Ga", 0.8333, 0.5, 0.4322], ["Ga", 0.0, 0.8333, 0.4322], ["Ga", 1.0, 0.3333, 0.4322], ["N", 0.0, 0.5, 0.4186], ["N", 0.1667, 0.8333, 0.4186], ["N", 0.0, 0.0, 0.4186], ["N", 0.1667, 0.3333, 0.4186], ["N", 0.3333, 0.6667, 0.4186], ["N", 0.3333, 0.1667, 0.4186], ["N", 0.5, 0.5, 0.4186], ["N", 0.6667, 0.8333, 0.4186], ["N", 0.5, 0.0, 0.4186], ["N", 0.6667, 0.3333, 0.4186], ["N", 0.8333, 0.6667, 0.4186], ["N", 0.8333, 0.1667, 0.4186], ["Ga", 0.0, 0.5, 0.3768], ["Ga", 0.1667, 0.8333, 0.3768], ["Ga", 0.0, 0.0, 0.3768], ["Ga", 0.1667, 0.3333, 0.3768], ["Ga", 0.3333, 0.6667, 0.3768], ["Ga", 0.3333, 0.1667, 0.3768], ["Ga", 0.5, 0.5, 0.3768], ["Ga", 0.6667, 0.8333, 0.3768], ["Ga", 0.5, 0.0, 0.3768], ["Ga", 0.6667, 0.3333, 0.3768], ["Ga", 0.8333, 0.6667, 0.3768], ["Ga", 0.8333, 0.1667, 0.3768], ["N", 0.1667, 0.6667, 0.3632], ["N", 0.3333, 1.0, 0.3632], ["N", 0.1667, 0.1667, 0.3632], ["N", 0.3333, 0.5, 0.3632], ["N", 0.5, 0.8333, 0.3632], ["N", 0.5, 0.3333, 0.3632], ["N", 0.6667, 0.6667, 0.3632], ["N", 0.8333, 1.0, 0.3632], ["N", 0.6667, 0.1667, 0.3632], ["N", 0.8333, 0.5, 0.3632], ["N", 0.0, 0.8333, 0.3632], ["N", 1.0, 0.3333, 0.3632], ["H", 0.3333, 1.0, 0.3414], ["H", 0.1667, 0.1667, 0.3414], ["H", 0.3333, 0.5, 0.3414], ["H", 0.5, 0.8333, 0.3414], ["H", 0.6667, 0.6667, 0.3414], ["H", 0.6667, 0.1667, 0.3414], ["H", 0.8333, 0.5, 0.3414], ["H", 0.0, 0.8333, 0.3414], ["H", 1.0, 0.3333, 0.3414], ["Ga", 0.9979, 0.5039, 0.0004], ["Ga", 0.1677, 0.8397, 0.9984], ["Ga", 0.9996, 0.0038, 0.9982], ["Ga", 0.1666, 0.3373, 0.9996], ["Ga", 0.3329, 0.6734, 0.0037], ["Ga", 0.3284, 0.1681, 0.0013], ["Ga", 0.5013, 0.5037, 0.0069], ["Ga", 0.6657, 0.8375, 0.9971], ["Ga", 0.5015, 0.0031, 0.0002], ["Ga", 0.6682, 0.3386, 0.0004], ["Ga", 0.8402, 0.6752, 0.9959], ["Ga", 0.8315, 0.174, 0.9989], ["N", 0.1635, 0.67, 0.014], ["N", 0.3346, 0.0034, 0.0138], ["N", 0.1634, 0.1706, 0.0138], ["N", 0.3337, 0.5034, 0.0145], ["N", 0.504, 0.8388, 0.0145], ["N", 0.4992, 0.3356, 0.0142], ["N", 0.6705, 0.672, 0.0121], ["N", 0.8318, 0.0046, 0.012], ["N", 0.6661, 0.1719, 0.0144], ["N", 0.8323, 0.5074, 0.0133], ["N", 0.0007, 0.8389, 0.0132], ["N", 0.0005, 0.338, 0.0132], ["Ga", 0.165, 0.6674, 0.0554], ["Ga", 0.3333, 0.9994, 0.0551], ["Ga", 0.1652, 0.1664, 0.0552], ["Ga", 0.3317, 0.4997, 0.0564], ["Ga", 0.5021, 0.8354, 0.0555], ["Ga", 0.5001, 0.3318, 0.0561], ["Ga", 0.6704, 0.6701, 0.055], ["Ga", 0.8335, 0.001, 0.0541], ["Ga", 0.6667, 0.167, 0.0553], ["Ga", 0.8331, 0.5018, 0.0548], ["Ga", 0.0003, 0.8342, 0.0544], ["Ga", 0.9994, 0.3336, 0.0549], ["N", 0.0, 0.5, 0.069], ["N", 0.1667, 0.8333, 0.069], ["N", 0.0, 0.0, 0.069], ["N", 0.1667, 0.3333, 0.069], ["N", 0.3333, 0.6667, 0.069], ["N", 0.3333, 0.1667, 0.069], ["N", 0.5, 0.5, 0.069], ["N", 0.6667, 0.8333, 0.069], ["N", 0.5, 0.0, 0.069], ["N", 0.6667, 0.3333, 0.069], ["N", 0.8333, 0.6667, 0.069], ["N", 0.8333, 0.1667, 0.069], ["Ga", 0.0, 0.5, 0.1108], ["Ga", 0.1667, 0.8333, 0.1108], ["Ga", 0.0, 0.0, 0.1108], ["Ga", 0.1667, 0.3333, 0.1108], ["Ga", 0.3333, 0.6667, 0.1108], ["Ga", 0.3333, 0.1667, 0.1108], ["Ga", 0.5, 0.5, 0.1108], ["Ga", 0.6667, 0.8333, 0.1108], ["Ga", 0.5, 0.0, 0.1108], ["Ga", 0.6667, 0.3333, 0.1108], ["Ga", 0.8333, 0.6667, 0.1108], ["Ga", 0.8333, 0.1667, 0.1108], ["N", 0.1667, 0.6667, 0.1244], ["N", 0.3333, 1.0, 0.1244], ["N", 0.1667, 0.1667, 0.1244], ["N", 0.3333, 0.5, 0.1244], ["N", 0.5, 0.8333, 0.1244], ["N", 0.5, 0.3333, 0.1244], ["N", 0.6667, 0.6667, 0.1244], ["N", 0.8333, 1.0, 0.1244], ["N", 0.6667, 0.1667, 0.1244], ["N", 0.8333, 0.5, 0.1244], ["N", 0.0, 0.8333, 0.1244], ["N", 1.0, 0.3333, 0.1244], ["Ga", 0.1667, 0.6667, 0.1662], ["Ga", 0.3333, 1.0, 0.1662], ["Ga", 0.1667, 0.1667, 0.1662], ["Ga", 0.3333, 0.5, 0.1662], ["Ga", 0.5, 0.8333, 0.1662], ["Ga", 0.5, 0.3333, 0.1662], ["Ga", 0.6667, 0.6667, 0.1662], ["Ga", 0.8333, 1.0, 0.1662], ["Ga", 0.6667, 0.1667, 0.1662], ["Ga", 0.8333, 0.5, 0.1662], ["Ga", 0.0, 0.8333, 0.1662], ["Ga", 1.0, 0.3333, 0.1662], ["N", 0.0, 0.5, 0.1798], ["N", 0.1667, 0.8333, 0.1798], ["N", 0.0, 0.0, 0.1798], ["N", 0.1667, 0.3333, 0.1798], ["N", 0.3333, 0.6667, 0.1798], ["N", 0.3333, 0.1667, 0.1798], ["N", 0.5, 0.5, 0.1798], ["N", 0.6667, 0.8333, 0.1798], ["N", 0.5, 0.0, 0.1798], ["N", 0.6667, 0.3333, 0.1798], ["N", 0.8333, 0.6667, 0.1798], ["N", 0.8333, 0.1667, 0.1798], ["Ga", 0.0, 0.5, 0.2216], ["Ga", 0.1667, 0.8333, 0.2216], ["Ga", 0.0, 0.0, 0.2216], ["Ga", 0.1667, 0.3333, 0.2216], ["Ga", 0.3333, 0.6667, 0.2216], ["Ga", 0.3333, 0.1667, 0.2216], ["Ga", 0.5, 0.5, 0.2216], ["Ga", 0.6667, 0.8333, 0.2216], ["Ga", 0.5, 0.0, 0.2216], ["Ga", 0.6667, 0.3333, 0.2216], ["Ga", 0.8333, 0.6667, 0.2216], ["Ga", 0.8333, 0.1667, 0.2216], ["N", 0.1667, 0.6667, 0.2352], ["N", 0.3333, 1.0, 0.2352], ["N", 0.1667, 0.1667, 0.2352], ["N", 0.3333, 0.5, 0.2352], ["N", 0.5, 0.8333, 0.2352], ["N", 0.5, 0.3333, 0.2352], ["N", 0.6667, 0.6667, 0.2352], ["N", 0.8333, 1.0, 0.2352], ["N", 0.6667, 0.1667, 0.2352], ["N", 0.8333, 0.5, 0.2352], ["N", 0.0, 0.8333, 0.2352], ["N", 1.0, 0.3333, 0.2352], ["H", 0.3333, 1.0, 0.257], ["H", 0.1667, 0.1667, 0.257], ["H", 0.3333, 0.5, 0.257], ["H", 0.5, 0.8333, 0.257], ["H", 0.6667, 0.6667, 0.257], ["H", 0.6667, 0.1667, 0.257], ["H", 0.8333, 0.5, 0.257], ["H", 0.0, 0.8333, 0.257], ["H", 1.0, 0.3333, 0.257], ["O", 0.5947, 0.9692, 0.85], ["Sc", 0.5287, 0.242, 0.8802], ["N", 0.8175, 0.0225, 0.905], ["Sc", 0.7644, 0.5701, 0.8788], ["N", 0.658, 0.8297, 0.956], ["N", 0.5903, 0.2032, 0.7468], ["N", 0.3177, 0.1352, 0.7308], ["O", 0.3258, 0.6464, 0.6377], ["O", 0.8622, 0.7073, 0.9571], ["O", 0.5066, 0.8196, 0.6838], ["Nb", 0.8562, 0.8457, 0.6534], ["O", 0.169, 0.7812, 0.8974], ["N", 0.9547, 0.3309, 0.9129], ["N", 0.1241, 0.2225, 0.9077], ["O", 0.8191, 0.9406, 0.8464], ["O", 0.5979, 0.6675, 0.7833], ["Sc", 0.3188, 0.4736, 0.6568], ["O", 0.6794, 0.3009, 0.6349], ["O", 0.1493, 0.317, 0.6374], ["O", 0.6012, 0.9684, 0.7353], ["Sc", 0.4758, 0.6443, 0.7078], ["Nb", 0.4296, 0.4916, 0.789], ["Sc", 0.2414, 0.9644, 0.8794], ["O", 0.8139, 0.1981, 0.9605], ["Nb", 0.1858, 0.4183, 0.9229], ["O", 0.3822, 0.1105, 0.7921], ["Sc", 0.174, 0.0948, 0.9319], ["Nb", 0.497, 0.0465, 0.7229], ["Sc", 0.4805, 0.1576, 0.9431], ["Nb", 0.8253, 0.37, 0.9351], ["O", 0.6078, 0.3275, 0.6838], ["N", 0.0907, 0.1947, 0.7436], ["Nb", 0.9358, 0.8841, 0.8656], ["O", 0.3382, 0.8922, 0.7426], ["Nb", 0.9908, 0.0497, 0.7677], ["O", 0.1725, 0.7817, 0.7873], ["Nb", 0.4155, 0.5142, 0.8782], ["N", 0.8451, 0.9834, 0.6855], ["O", 0.7262, 0.3854, 0.8583], ["N", 0.9935, 0.3202, 0.6889], ["O", 0.0193, 0.5274, 0.855], ["O", 0.572, 0.4098, 0.7874], ["Sc", 0.3388, 0.8115, 0.6615], ["Sc", 0.1921, 0.6313, 0.8779], ["O", 0.8907, 0.2252, 0.8489], ["O", 0.8522, 0.5259, 0.9122], ["O", 0.4421, 0.7049, 0.7444], ["O", 0.9646, 0.5022, 0.9613], ["Nb", 0.474, 0.7276, 0.9379], ["N", 0.4905, 0.683, 0.8583], ["O", 0.5208, 0.8667, 0.9098], ["O", 0.4259, 0.4448, 0.6933], ["N", 0.9072, 0.5173, 0.6914], ["N", 0.6921, 0.8506, 0.6379], ["Nb", 0.5745, 0.2455, 0.7842], ["Nb", 0.6152, 0.8358, 0.7638], ["O", 0.5155, 0.0126, 0.9609], ["Nb", 0.988, 0.6516, 0.6626], ["O", 0.1698, 0.8437, 0.96], ["O", 0.5059, 0.9794, 0.6378], ["N", 0.3593, 0.1176, 0.9069], ["Nb", 0.9574, 0.1946, 0.8896], ["Sc", 0.1886, 0.0125, 0.6667], ["Sc", 0.6551, 0.8675, 0.8771], ["O", 0.2595, 0.7728, 0.844], ["O", 0.1622, 0.6994, 0.6856], ["Nb", 0.8598, 0.3782, 0.8354], ["O", 0.0016, 0.0096, 0.959], ["Sc", 0.0611, 0.686, 0.8235], ["N", 0.4154, 0.5481, 0.9202], ["Nb", 0.7344, 0.0623, 0.8199], ["Nb", 0.0004, 0.1874, 0.6655], ["O", 0.3629, 0.4181, 0.7538], ["Nb", 0.8609, 0.85, 0.7158], ["Sc", 0.0621, 0.6956, 0.9338], ["O", 0.6529, 0.2108, 0.914], ["O", 0.4946, 0.4935, 0.6387], ["Sc", 0.8019, 0.3194, 0.6694], ["N", 0.0128, 0.9987, 0.6376], ["N", 0.5833, 0.9165, 0.796], ["O", 0.995, 0.8376, 0.6837], ["O", 0.9209, 0.5026, 0.8054], ["N", 0.336, 0.3388, 0.8194], ["N", 0.9234, 0.7275, 0.8497], ["N", 0.8023, 0.9119, 0.7485], ["Nb", 0.0854, 0.5148, 0.705], ["O", 0.5463, 0.4353, 0.8807], ["O", 0.3406, 0.6103, 0.7974], ["Sc", 0.2665, 0.6974, 0.7651], ["O", 0.3431, 0.6887, 0.9652], ["O", 0.3284, 0.1758, 0.9626], ["O", 0.0381, 0.9235, 0.9042], ["O", 0.1263, 0.039, 0.7932], ["O", 0.3956, 0.1253, 0.849], ["O", 0.1698, 0.8279, 0.6394], ["Sc", 0.8537, 0.8546, 0.9342], ["Sc", 0.2154, 0.9574, 0.7625], ["N", 0.2252, 0.4523, 0.8781], ["N", 0.7068, 0.2167, 0.8098], ["O", 0.1818, 0.363, 0.9611], ["O", 0.109, 0.5456, 0.743], ["O", 0.6589, 0.3366, 0.961], ["N", 0.7008, 0.692, 0.7019], ["O", 0.3623, 0.9982, 0.6844], ["O", 0.3364, 0.1445, 0.6383], ["O", 0.1698, 0.5833, 0.9214], ["O", 0.1259, 0.031, 0.8515], ["Nb", 0.2752, 0.1499, 0.8226], ["O", 0.2693, 0.5467, 0.6935], ["Sc", 0.507, 0.1591, 0.6583], ["Sc", 0.683, 0.0409, 0.9344], ["Sc", 0.6161, 0.4982, 0.6739], ["O", 0.984, 0.513, 0.6374], ["O", 0.7666, 0.7541, 0.8918], ["O", 0.0233, 0.901, 0.7439], ["Sc", 0.4327, 0.7831, 0.8285], ["Nb", 0.2679, 0.2606, 0.7226], ["N", 0.8342, 0.1536, 0.6428], ["Nb", 0.6775, 0.9714, 0.6663], ["N", 0.8281, 0.6604, 0.6412], ["O", 0.1632, 0.1724, 0.6849], ["O", 0.8895, 0.0934, 0.7954], ["O", 0.644, 0.1168, 0.6858]]}, "definitions": "The barrier for holes is the channel's valence edge less the insulator's, and that for electrons is the insulator's conduction edge less the channel's. By our own rule, the glass's valence edge passes over one filled level for every 20 anions, which in oxides usually puts it 0.2 to 0.7 eV under the highest, and with nitrogen can put it further. Its conduction edge passes over up to as many empty levels that are spread over fewer than ten atoms.", "notes_on_the_results": {"known_limit": "Against 12 measured cases on GaN and SiC, ten of this method's conduction edges were within about 0.8 eV, as often high as low. MgO's was about 3 eV too low, and that of an oxide of Al and Ti 1.5 eV too high. So a change in the barrier for electrons between insulators was no better than predicting none. "}, "run_times": ["r²SCAN and HSE06 on the channel's crystal (4 atoms): 11 s on 16 vCPUs (Intel Xeon).", "melt, quench and vibrations of the glass with PET-MAD, 6 runs (104 atoms): 2,026 to 2,110 s each on 4 vCPUs (AMD EPYC).", "r²SCAN relaxation of the glass in the DFT code, 6 runs (104 atoms): 178 to 397 s each on 16 vCPUs (AMD EPYC, Intel Xeon).", "levels of the glass in the DFT code, once with HSE06 and twice with dielectric-dependent PBE0, 6 runs (104 atoms): 234 to 403 s each on 16 vCPUs (AMD EPYC, Intel Xeon).", "melt and quench of the insulator on the channel with PET-MAD, 10 runs (291 atoms): 826 to 1,740 s each on 16 vCPUs (AMD EPYC, Intel Xeon).", "r²SCAN relaxation of the stack in the DFT code, 10 runs (381 atoms): 379 to 736 s each on 16 vCPUs (AMD EPYC, Intel Xeon)."]}